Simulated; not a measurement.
{"formula": "CrTe2", "space_group": "P6_3mc", "property": "one free layer's structure and bands, and the energy to peel it off the crystal", "method": {"name": "r²SCAN+rVV10", "program": "dft", "known_error": "Layers with moments or a Hubbard U are all but untested against measurement, and in our tests of r²SCAN+rVV10 on others its exfoliation energies lay within the wide scatter of measurements for three crystals and 35% under the one measurement for a fourth, and of gapless layers only graphene has been compared, whose work function it put 0.3 eV too low."}, "notes": ["Energies are for each Å² that the layer has in the crystal.", "The layer's values leave out spin–orbit coupling.", "The free layer keeps the order of spins that it has within the crystal, and no other was tried.", "r²SCAN can give a metal moments that the real one lacks, so the layer's may be false, and so may the bands that it has with them.", "The shortest contact between the crystal's layers is Te–Te.", "The layer was relaxed with about 14 Å of vacuum between its images, keeping its symmetry, and wasn't tested for distortions or unstable vibrations. Its cell is converged to about 0.3% by its stress, with any steps made between relaxations in fixed cells.", "The space group and the ground state are the bulk crystal's, as are the sizes of the errors in the later notes, though their warnings about the method hold for the layer too.", "The remaining notes are on the crystal's structure and ground state.", "r²SCAN+rVV10 can give a metal moments that are too large, or that the real one lacks, and can choose the wrong order.", "r²SCAN's large moments on Cr made several metals' volumes over 5% too large in our tests."], "caution": "Some of these results are doubtful; see the notes after them.", "values": {"exfoliation_energy_meV_per_Å2": 25.4, "exfoliation_energy_meV_per_atom": 106, "exfoliation_energy_without_relaxing_the_layer_meV_per_Å2": 31.1, "layer_band_gap_eV": 0.0, "layer_states_at_fermi_level_per_eV_per_atom": 0.39, "layer_work_function_eV": 5.53, "layer_magnetic_order": "ferromagnetic", "layer_net_moment_μB_per_formula_unit": 2.5, "layer_thickness_between_outermost_nuclei_Å": 3.36, "layer_strain_when_freed_percent": {"least": -3.6, "greatest": -3.3}, "layer_spacing_in_the_crystal_Å": 6.3, "shortest_contact_between_layers_Å": 3.86}, "structure": {"free_layer": {"layer_group_in_its_standard_setting": "p-3m1", "cell": {"a": 3.675, "b": 3.675, "gamma": 120.0}, "columns": ["element", "x", "y", "height_Å", "moment_within_its_sphere_μB"], "atoms": [["Cr", 0.0, 0.0, 0.0, 2.93], ["Te", 0.6667, 0.3333, -1.68, -0.19], ["Te", 0.3333, 0.6667, 1.68, -0.19]], "relaxed_in": "r²SCAN+rVV10"}, "bulk_crystal": {"cell": {"a": 3.806, "c": 12.603}, "sites": [["Cr", "2b", "1/3", "2/3", 0], ["Te", "2a", 0, 0, 0.1245], ["Te", "2b", "1/3", "2/3", 0.3762]], "relaxed_in": "r²SCAN+rVV10", "starting_structure": "a calculated one from the Open Quantum Materials Database"}}, "ground_state": {"method": "r²SCAN+rVV10", "program": "dft", "energy_above_hull_meV_per_atom": 29, "magnetic_order": "ferromagnetic", "kind_of_order_is_decided_in_this_method": false}, "notes_on_the_results": {"notes": ["The layer's energy falls unusually far as it relaxes. That may mean that its electrons have settled in another state than the crystal's, and then its values are false.", "The remaining notes are on the crystal's structure and ground state.", "The crystal's relaxation began in space group Pmn2_1 with 12 atoms in the primitive cell, and ended within 0.03 Å of the higher symmetry of space group P6_3mc.", "Another structure of this formula, one from the Materials Project in space group P-3m1, lies 11 meV per atom below the crystal.", "The magnetic order is undecided, since the lowest states are too close to rank with confidence."]}, "run_times": {"this_property": ["r²SCAN+rVV10 single point, 4 runs (spin-polarised): from 29 s (6 atoms, 135 k-points, cell with vacuum) to 2.0 min (12 atoms, 810 k-points) on 16 vCPUs, summing to 5.2 min.", "r²SCAN+rVV10 single point (3 atoms, 225 k-points, spin-polarised, cell with vacuum): 8 s on 4 vCPUs (AMD EPYC).", "r²SCAN+rVV10 relaxation in a fixed cell, 6 runs (6 atoms, 135 k-points, spin-polarised, cell with vacuum): from 9 s (2 steps) to 35 s (4 steps) on 16 vCPUs, summing to 2.1 min.", "r²SCAN+rVV10 single point with band energies (3 atoms, 225 k-points, bands at 115 k-points, spin-polarised, cell with vacuum): 15 s on 16 vCPUs (Intel Xeon).", "Together these used 2.0 vCPU-hours."]}}